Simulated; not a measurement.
{"material": "Ir(111) on TiO₂(110) (rutile structure)", "family": "metal films on oxides and halides", "design": {"metal": "Ir(111)", "substrate": "TiO2(110)"}, "interface": "Ir(111) on TiO₂(110) (rutile structure)", "metal_structure": "fcc", "model": "A clean film on a clean face, at 0 K. It is strained to a common cell with at least six of its atoms to a layer, and never to a smaller one or a multiple of that, even where the two lattices match, so it usually meets the face at many different sites. The work of adhesion is the work to part them, or twice the metal's surface energy if that is less. The contact angle follows from it by the Young–Dupré equation.", "method": "r²SCAN+rVV10 with PAW, in the DFT code. The film was then moved to slabs of six and of seven layers, relaxed beforehand in the face's smallest cell. The work to part is the mean on those two, and the DFT structure and the distances are on seven layers. The ceramic's surface energy is the mean for slabs of six and of seven layers, which give 0.87 and 0.96 J/m², by r²SCAN+rVV10, with its own PAW datasets and a smooth cutoff centred on 540 eV. Those two had every atom free, 0.05 eV of smearing and a dipole correction. Each material's crystal, the ceramic's surface energy, the metal's and an insulator's band edges were calculated once beforehand, and aren't among this design's timed runs. The crystals and edges are from the DFT code, and a surface energy whose method isn't given above is from the DFT code.", "check_against_measurements": {"summary": "The work of adhesion was compared with published wetting, mostly read at second hand (Harding 1970, Ogino 1973, Li 1992, Gladkikh 2015, and others). Nearly all is of liquid drops, whose works were divided by 0.78, the median ratio of the liquids' measured tensions to the calculated surface energies. On 46 pairs, changes were 0.73 J/m² off, against 0.84 for predicting none, but changes of substrate alone were no better than predicting none, and Fe, Co and Ni on silica came out about 1 J/m² too low. So the least change is supported only for a change of metal. A single contact angle, fitted to all pairs, does better, at 0.60. Pairs that reacted in the laboratory were left out, though some are allowed here, such as Ti on MgO. The angle was not scored, and the height and the barrier are unchecked. Three pairs that were found later, on Y₂O₃ and BaTiO₃, were missed by 0.4 to 0.6 J/m², and leave those figures nearly as they are. Only 16 of the listed crystals were compared, so the rest are unchecked, as are films of Sb, Bi and compounds.", "properties": {"work of adhesion": {"bar": "missed, with an error in a change of 0.73 J/m² where at most 0.45 was allowed, and 73% of signs right where 80% were needed", "least_change_taken_as_resolved": "0.8 J/m²"}}, "failed": {"a work of adhesion's change between two substrates": "an error in a change of 0.68 J/m², against a bar of 0.45 and 0.60 for predicting no change"}}, "warnings": ["There is no Hubbard U, and no spin unless the metal is a magnet, so electrons that pass to the oxide's cations are poorly described."], "caution": "Some of these results are doubtful; see the notes after them.", "work_of_adhesion_J_per_m2": 0.79, "work_to_part_J_per_m2": 0.79, "work_to_part_before_sides_relax_J_per_m2": null, "work_to_part_by_PET_MAD_J_per_m2": null, "given_back_as_sides_relax_J_per_m2": null, "contact_angle_degrees": 137, "metal_surface_energy_J_per_m2": 2.91, "ceramic_surface_energy_mean_of_both_faces_J_per_m2": 0.91, "first_layer_above_highest_ceramic_atom_angstrom": 1.97, "first_layer_to_nearest_ceramic_atom": {"Ir–O": {"least_angstrom": 2.07, "mean_angstrom": 2.74, "film_atoms": 12, "film_atoms_near_the_least": 4, "near_means_within_angstrom": 0.35}, "Ir–Ti": {"least_angstrom": 3.16, "mean_angstrom": 3.49, "film_atoms": 12, "film_atoms_near_the_least": 4, "near_means_within_angstrom": 0.35}}, "in_the_top_angstrom_of_a_cell_of_the_bare_face": "1 O", "area_angstrom2": 76.5, "film_principal_strains": [0.0131, -0.0112], "angle_as_laid_between_film_shortest_in_plane_bond_and_face_shortest_repeat_degrees": 23.7, "k_mesh": [4, 3, 1], "electron_barrier_with_HSE06_edges_eV": null, "ceramic_HSE06_gap_on_its_mesh_eV": 3.39, "barrier_range_over_the_middle_atoms_eV": null, "barrier_definition": "The bulk's HSE06 conduction edge, lined up on the electrostatic potential at the slab's middle atoms, less the slab's r²SCAN+rVV10 Fermi level. The range is the span of those atoms' line-ups. That span is between single sites of a thin, relaxed slab, and isn't the mean's error. In 173 test designs the innermost atoms alone moved the mean by at most about 0.25 eV.", "bulk_HSE06_and_r2SCAN_edges_seconds_on_16_CPUs": 7, "structure_relaxed_by_PET_MAD": {"cell_angstrom": [[-6.482, 2.952, 0.0], [-6.482, -8.855, 0.0], [0.0, 0.0, 28.589]], "elements": ["O", "O", "O", "O", "Ti", "Ti", "Ti", "Ti", "Ti", "Ti", "Ti", "Ti", "O", "O", "O", "O", "O", "O", "O", "O", "O", "O", "O", "O", "O", "O", "O", "O", "Ti", "Ti", "Ti", "Ti", "Ti", "Ti", "Ti", "Ti", "O", "O", "O", "O", "O", "O", "O", "O", "O", "O", "O", "O", "O", "O", "O", "O", "Ti", "Ti", "Ti", "Ti", "Ti", "Ti", "Ti", "Ti", "O", "O", "O", "O", "O", "O", "O", "O", "O", "O", "O", "O", "Ir", "Ir", "Ir", "Ir", "Ir", "Ir", "Ir", "Ir", "Ir", "Ir", "Ir", "Ir", "Ir", "Ir", "Ir", "Ir", "Ir", "Ir", "Ir", "Ir", "Ir", "Ir", "Ir", "Ir", "Ir", "Ir", "Ir", "Ir", "Ir", "Ir", "Ir", "Ir", "Ir", "Ir", "Ir", "Ir", "Ir", "Ir", "Ir", "Ir", "Ir", "Ir", "Ir", "Ir", "Ir", "Ir", "Ir", "Ir"], "positions_angstrom": [[-9.721, -5.894, 5.5], [-9.721, -2.942, 5.5], [-3.239, 0.01, 5.5], [-3.239, -2.942, 5.5], [-6.48, -5.902, 6.844], [-6.48, -2.95, 6.844], [-12.962, -5.902, 6.844], [-6.48, 0.002, 6.844], [-9.721, -4.412, 6.58], [-3.239, -4.412, 6.58], [-9.721, -7.364, 6.58], [-3.239, -1.46, 6.58], [-11.76, -4.42, 6.556], [-5.279, -4.42, 6.556], [-5.279, 1.484, 6.556], [-5.279, -1.468, 6.556], [-7.681, -4.42, 6.554], [-7.681, -1.468, 6.554], [-7.681, -7.371, 6.554], [-1.199, -1.468, 6.554], [-9.721, -5.902, 8.021], [-9.721, -2.95, 8.021], [-3.239, 0.001, 8.021], [-3.239, -2.95, 8.021], [-6.482, -5.902, 8.69], [-6.482, -2.95, 8.69], [-6.482, -8.854, 8.69], [-6.482, 0.002, 8.69], [-9.723, -5.904, 9.963], [-9.723, -2.952, 9.963], [-3.241, 0.0, 9.963], [-3.241, -2.952, 9.963], [-6.482, -4.428, 9.963], [-6.482, -1.476, 9.963], [-6.482, -7.38, 9.963], [-6.482, 1.476, 9.963], [-8.454, -4.428, 9.963], [-8.454, -1.476, 9.963], [-8.454, -7.38, 9.963], [-1.972, -1.476, 9.963], [-10.991, -4.428, 9.963], [-4.509, -4.428, 9.963], [-4.509, 1.476, 9.963], [-4.509, -1.476, 9.963], [-6.494, -5.908, 11.274], [-6.482, -2.953, 11.259], [-6.485, -8.857, 11.276], [-6.467, 0.001, 11.277], [-9.748, -5.925, 12.019], [-9.694, -2.96, 11.963], [-3.226, 0.016, 12.022], [-3.28, -2.94, 11.967], [-6.486, -5.896, 13.161], [-6.495, -2.952, 13.147], [-6.495, -8.854, 13.158], [-6.47, -0.006, 13.163], [-9.736, -4.412, 13.234], [-3.248, -4.419, 13.222], [-9.729, -7.364, 13.336], [-3.238, -1.471, 13.238], [-11.746, -4.429, 13.347], [-5.258, -4.424, 13.308], [-5.243, 1.484, 13.389], [-5.242, -1.496, 13.368], [-7.729, -4.415, 13.355], [-7.712, -1.487, 13.305], [-7.732, -7.386, 13.387], [-1.226, -1.481, 13.355], [-9.687, -5.816, 14.527], [-9.869, -2.901, 14.483], [-3.293, -0.077, 14.535], [-3.092, -3.016, 14.479], [-13.764, -7.004, 16.511], [-17.643, -4.309, 16.587], [-14.796, -4.556, 16.59], [-15.438, -9.174, 16.44], [-19.218, -6.534, 16.477], [-16.49, -6.676, 16.496], [-17.012, -11.48, 16.441], [-20.775, -8.723, 16.519], [-18.148, -8.972, 16.514], [-18.682, -13.657, 16.507], [-22.445, -11.05, 16.494], [-19.712, -11.184, 16.485], [-15.057, -6.12, 18.721], [-12.375, -6.362, 18.726], [-16.146, -3.658, 18.727], [-16.68, -8.291, 18.663], [-14.008, -8.6, 18.666], [-17.784, -5.881, 18.71], [-18.271, -10.557, 18.663], [-15.606, -10.761, 18.671], [-19.396, -8.112, 18.711], [-19.905, -12.741, 18.722], [-17.203, -12.996, 18.676], [-21.028, -10.302, 18.678], [-16.338, -5.209, 20.875], [-13.638, -5.455, 20.875], [-10.937, -5.701, 20.875], [-17.959, -7.423, 20.875], [-15.258, -7.669, 20.875], [-12.558, -7.915, 20.875], [-19.579, -9.637, 20.875], [-16.879, -9.883, 20.875], [-14.178, -10.129, 20.875], [-21.2, -11.851, 20.875], [-18.499, -12.096, 20.875], [-15.798, -12.342, 20.875], [-13.818, -7.013, 23.089], [-17.599, -4.307, 23.089], [-14.898, -4.553, 23.089], [-15.438, -9.227, 23.089], [-19.219, -6.521, 23.089], [-16.518, -6.767, 23.089], [-17.059, -11.441, 23.089], [-20.84, -8.735, 23.089], [-18.139, -8.981, 23.089], [-18.679, -13.654, 23.089], [-22.46, -10.949, 23.089], [-19.759, -11.195, 23.089]]}, "structure_relaxed_by_DFT": {"cell_angstrom": [[-6.482, 2.952, 0.0], [-6.482, -8.855, 0.0], [0.0, 0.0, 41.63]], "elements": ["O", "O", "O", "O", "Ti", "Ti", "Ti", "Ti", "Ti", "Ti", "Ti", "Ti", "O", "O", "O", "O", "O", "O", "O", "O", "O", "O", "O", "O", "O", "O", "O", "O", "Ti", "Ti", "Ti", "Ti", "Ti", "Ti", "Ti", "Ti", "O", "O", "O", "O", "O", "O", "O", "O", "O", "O", "O", "O", "O", "O", "O", "O", "Ti", "Ti", "Ti", "Ti", "Ti", "Ti", "Ti", "Ti", "O", "O", "O", "O", "O", "O", "O", "O", "O", "O", "O", "O", "O", "O", "O", "O", "Ti", "Ti", "Ti", "Ti", "Ti", "Ti", "Ti", "Ti", "O", "O", "O", "O", "O", "O", "O", "O", "O", "O", "O", "O", "O", "O", "O", "O", "Ti", "Ti", "Ti", "Ti", "Ti", "Ti", "Ti", "Ti", "O", "O", "O", "O", "O", "O", "O", "O", "O", "O", "O", "O", "O", "O", "O", "O", "Ti", "Ti", "Ti", "Ti", "Ti", "Ti", "Ti", "Ti", "O", "O", "O", "O", "O", "O", "O", "O", "O", "O", "O", "O", "O", "O", "O", "O", "Ti", "Ti", "Ti", "Ti", "Ti", "Ti", "Ti", "Ti", "O", "O", "O", "O", "O", "O", "O", "O", "O", "O", "O", "O", "Ir", "Ir", "Ir", "Ir", "Ir", "Ir", "Ir", "Ir", "Ir", "Ir", "Ir", "Ir", "Ir", "Ir", "Ir", "Ir", "Ir", "Ir", "Ir", "Ir", "Ir", "Ir", "Ir", "Ir", "Ir", "Ir", "Ir", "Ir", "Ir", "Ir", "Ir", "Ir", "Ir", "Ir", "Ir", "Ir", "Ir", "Ir", "Ir", "Ir", "Ir", "Ir", "Ir", "Ir", "Ir", "Ir", "Ir", "Ir"], "positions_angstrom": [[-9.698, -5.912, 5.51], [-9.698, -2.96, 5.51], [-3.216, -0.008, 5.51], [-9.698, -0.008, 5.51], [-6.457, -5.912, 7.006], [-6.457, -2.959, 7.006], [0.025, -0.008, 7.006], [-6.457, -0.009, 7.006], [-9.696, -4.436, 6.569], [-9.699, -1.484, 6.568], [-3.217, 1.468, 6.57], [-9.696, 1.468, 6.569], [-11.718, -4.436, 6.67], [-11.718, -1.484, 6.67], [-5.236, 1.468, 6.67], [-11.718, 1.468, 6.67], [-7.677, -4.436, 6.67], [-7.677, -1.484, 6.67], [-1.195, 1.468, 6.67], [-7.677, 1.468, 6.67], [-9.698, -5.912, 8.059], [-9.698, -2.96, 8.058], [-3.216, -0.008, 8.059], [-9.698, -0.008, 8.058], [-6.462, -5.913, 21.832], [-6.468, -2.955, 21.829], [0.014, -0.004, 21.838], [-6.474, 0.001, 21.832], [-9.713, -5.898, 23.117], [-9.707, -2.967, 23.032], [-3.224, -0.014, 23.13], [-9.712, 0.008, 23.037], [-6.457, -4.434, 23.029], [-6.48, -1.478, 23.029], [-0.003, 1.477, 23.034], [-6.452, 1.468, 23.032], [-8.426, -4.444, 23.081], [-8.428, -1.471, 23.103], [-1.945, 1.475, 23.102], [-8.428, 1.473, 23.095], [-10.99, -4.432, 23.093], [-10.99, -1.487, 23.1], [-4.51, 1.469, 23.099], [-10.992, 1.486, 23.081], [-6.484, -5.911, 24.4], [-6.469, -2.955, 24.369], [0.012, -0.005, 24.403], [-6.455, 0.003, 24.401], [-9.734, -5.91, 25.069], [-9.676, -3.008, 25.031], [-3.209, -0.001, 25.073], [-9.746, 0.053, 25.034], [-6.477, -5.896, 26.245], [-6.471, -2.954, 26.201], [0.01, -0.002, 26.226], [-6.465, -0.012, 26.244], [-9.718, -4.388, 26.459], [-9.713, -1.477, 26.166], [-3.23, 1.48, 26.313], [-9.707, 1.436, 26.47], [-11.73, -4.432, 26.483], [-11.716, -1.467, 26.343], [-5.22, 1.479, 26.455], [-11.704, 1.456, 26.47], [-7.72, -4.409, 26.469], [-7.708, -1.491, 26.345], [-1.243, 1.469, 26.45], [-7.697, 1.475, 26.495], [-9.677, -5.88, 27.577], [-9.88, -2.836, 27.54], [-3.272, -0.018, 27.59], [-9.557, -0.129, 27.537], [-3.224, -5.911, 18.57], [-3.223, -2.956, 18.57], [3.26, -0.005, 18.574], [-3.225, -0.005, 18.575], [-6.461, -5.912, 19.808], [-6.465, -2.958, 19.81], [0.018, -0.006, 19.814], [-6.469, -0.004, 19.807], [-3.224, -4.437, 19.774], [-3.227, -1.468, 19.813], [3.262, 1.447, 19.807], [-3.224, 1.463, 19.853], [-5.202, -4.433, 19.85], [-5.205, -1.48, 19.854], [1.28, 1.471, 19.851], [-5.205, 1.47, 19.855], [-7.725, -4.434, 19.852], [-7.727, -1.481, 19.847], [-1.242, 1.472, 19.852], [-7.727, 1.471, 19.849], [-3.22, -5.906, 21.116], [-3.229, -2.957, 21.117], [3.253, -0.006, 21.12], [-3.219, -0.002, 21.12], [0.021, -5.91, 15.326], [0.021, -2.957, 15.327], [6.503, -0.007, 15.327], [0.021, -0.006, 15.328], [-3.219, -5.912, 16.498], [-3.222, -2.957, 16.501], [3.264, -0.009, 16.522], [-3.222, -0.005, 16.522], [0.018, -4.434, 16.61], [0.018, -1.481, 16.612], [6.504, 1.47, 16.61], [0.024, 1.469, 16.612], [-1.944, -4.434, 16.59], [-1.944, -1.482, 16.592], [4.538, 1.47, 16.59], [-1.944, 1.47, 16.593], [-4.496, -4.434, 16.588], [-4.497, -1.482, 16.589], [1.986, 1.47, 16.589], [-4.496, 1.47, 16.591], [0.02, -5.909, 17.871], [0.02, -2.958, 17.871], [6.503, -0.005, 17.871], [0.02, -0.006, 17.873], [3.264, -5.91, 12.056], [3.264, -2.958, 12.059], [9.746, -0.009, 12.056], [3.264, -0.009, 12.058], [0.023, -5.912, 13.417], [0.022, -2.96, 13.419], [6.506, -0.008, 13.419], [0.023, -0.008, 13.418], [3.263, -4.432, 13.248], [3.264, -1.487, 13.258], [9.746, 1.466, 13.238], [3.265, 1.46, 13.247], [1.282, -4.435, 13.334], [1.282, -1.483, 13.335], [7.765, 1.469, 13.334], [1.283, 1.469, 13.334], [-1.237, -4.435, 13.332], [-1.237, -1.483, 13.333], [5.245, 1.469, 13.333], [-1.236, 1.469, 13.334], [3.264, -5.91, 14.607], [3.264, -2.958, 14.611], [9.746, -0.005, 14.607], [3.264, -0.005, 14.61], [6.506, -5.911, 8.8], [6.506, -2.96, 8.8], [12.988, -0.008, 8.8], [6.507, -0.008, 8.8], [3.265, -5.912, 9.882], [3.265, -2.96, 9.883], [9.747, -0.008, 9.882], [3.265, -0.008, 9.883], [6.506, -4.435, 10.19], [6.506, -1.484, 10.19], [12.988, 1.468, 10.189], [6.506, 1.468, 10.189], [4.552, -4.436, 10.052], [4.552, -1.484, 10.052], [11.034, 1.468, 10.052], [4.552, 1.468, 10.052], [1.979, -4.436, 10.051], [1.979, -1.484, 10.052], [8.461, 1.468, 10.051], [1.979, 1.468, 10.052], [6.506, -5.911, 11.359], [6.506, -2.959, 11.359], [12.988, -0.008, 11.358], [6.506, -0.008, 11.358], [-13.766, -7.023, 29.564], [-17.628, -4.309, 29.619], [-14.811, -4.57, 29.626], [-15.432, -9.202, 29.504], [-19.207, -6.547, 29.538], [-16.489, -6.697, 29.53], [-17.007, -11.477, 29.504], [-20.768, -8.738, 29.572], [-18.149, -8.987, 29.57], [-18.674, -13.676, 29.563], [-22.431, -11.044, 29.535], [-19.708, -11.209, 29.544], [-15.063, -6.134, 31.75], [-12.366, -6.367, 31.754], [-16.147, -3.678, 31.763], [-16.679, -8.311, 31.705], [-14.007, -8.602, 31.711], [-17.776, -5.886, 31.746], [-18.273, -10.562, 31.709], [-15.604, -10.785, 31.712], [-19.386, -8.11, 31.741], [-19.918, -12.75, 31.752], [-17.205, -13.011, 31.719], [-21.022, -10.312, 31.712], [-16.334, -5.224, 33.915], [-13.633, -5.47, 33.915], [-10.933, -5.716, 33.915], [-17.955, -7.437, 33.915], [-15.254, -7.683, 33.915], [-12.553, -7.929, 33.915], [-19.575, -9.651, 33.915], [-16.874, -9.897, 33.915], [-14.174, -10.143, 33.915], [-21.196, -11.865, 33.915], [-18.495, -12.111, 33.915], [-15.794, -12.357, 33.915], [-13.813, -7.027, 36.128], [-17.594, -4.322, 36.128], [-14.894, -4.568, 36.128], [-15.434, -9.241, 36.128], [-19.215, -6.536, 36.128], [-16.514, -6.782, 36.128], [-17.054, -11.455, 36.128], [-20.835, -8.749, 36.128], [-18.135, -8.995, 36.128], [-18.675, -13.669, 36.128], [-22.456, -10.963, 36.128], [-19.755, -11.209, 36.128]]}, "notes_on_the_results": {"warnings": ["The energies of rutile's (110) slabs swing between odd and even numbers of layers. The work to part is 0.74 J/m² on six layers and 0.84 on seven, and thicker slabs weren't tried under this film."], "why_null": "work_to_part_before_sides_relax_J_per_m2, work_to_part_by_PET_MAD_J_per_m2 and given_back_as_sides_relax_J_per_m2 weren't calculated for the slabs that give the work to part. Values of electron_barrier_with_HSE06_edges_eV and barrier_range_over_the_middle_atoms_eV that aren't known to be sound are left out."}, "run_times": ["search of a film's placings with PET-MAD (120 atoms): 77 s on 16 vCPUs (Intel Xeon).", "r²SCAN+rVV10 relaxation of a slab, 5 runs (48 to 120 atoms): 31 to 730 s each on 16 vCPUs (AMD EPYC).", "r²SCAN+rVV10 relaxation of a joined cell, 2 runs (192 to 216 atoms): 458 to 710 s each on 32 vCPUs (AMD EPYC, Intel Xeon).", "r²SCAN+rVV10 relaxation of a bare slab, 2 runs (144 atoms): 95 to 269 s each on 16 vCPUs (AMD EPYC, Intel Xeon).", "r²SCAN+rVV10 relaxation of a bare film in the DFT code, 4 runs (48 atoms): 89 to 227 s each on 16 vCPUs (AMD EPYC, Intel Xeon).", "r²SCAN+rVV10 relaxation of a bare slab, 2 runs (168 atoms): 201 to 245 s each on 32 vCPUs (AMD EPYC, Intel Xeon)."]}